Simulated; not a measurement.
{"formula": "La2Ni4CuAs3", "space_group": "P-4m2", "property": "orbital make-up of the electronic states", "method": {"name": "r²SCAN, with Löwdin's projections of the states", "program": "our DFT code", "known_error": "In our tests on 61 crystals, our DFT code and VASP agreed within 0.05 eV on a centre and 1 point on a share nine times in ten, but another choice of orbitals often changes a share by 10 to 60% of itself, and typically moves a centre by 0.1 eV, or by 0.3 for an early metal's d and 0.7 for a metal's p."}, "notes": ["Our DFT code projects the states on free atoms' orbitals, made orthogonal by Löwdin's method, and our own script averages over energy, so counts and shares are approximate.", "A shell's centre is the mean energy of the middle 80% of its filled states, over all its element's atoms, and its marks are the means around their 10% and 90% points. Its count includes its share of the bonds, so a formally empty shell has one too.", "Energies are from the Fermi level, and states are counted down to −12 eV, or −17 for La 5d, As 4s and As 4p. A shell may have gaps between its marks, so its centre is a mean and needn't be a level. Weight in a distant band can pull a mark far out, and the centre too.", "Densities of states are of both spins, and are converged to about 5%, except beside narrow peaks and in dips. Those at the Fermi level are averaged over about 0.1 eV, so beside a steep edge they take in its tail.", "The rest of the states lies in shells that aren't named, such as most elements' outer s, or in no orbital, as between the atoms. Most metals' empty p shells aren't projected on, so their neighbours' counts and shares take in part of that weight.", "The d shell of La is wide enough to take in part of the neighbours' states, so its weight in the filled states and at the Fermi level can be too high.", "The f shell of La is empty in the free atom, so its count is mixed in from other states, and its weight in the filled states and at the Fermi level depends much on the projection."], "structure": {"cell": {"a": 4.175, "c": 9.525}, "sites": [["La", "2g", 0, 0.5, 0.248], ["Ni", "1a", 0, 0, 0], ["Ni", "1b", 0.5, 0.5, 0], ["Ni", "2g", 0, 0.5, 0.6189], ["Cu", "1c", 0.5, 0.5, 0.5], ["As", "1d", 0, 0, 0.5], ["As", "2g", 0, 0.5, 0.8704]], "relaxed_in": "r²SCAN", "starting_structure": "a calculated one from the Alexandria database"}, "values": {"filled_shells": {"La 5d": {"electrons_per_atom": 2.4, "centre_eV": -2.94, "lower_mark_eV": null, "upper_mark_eV": -0.4}, "La 4f": {"electrons_per_atom": 0.2, "centre_eV": -2.04, "lower_mark_eV": -5.0, "upper_mark_eV": -0.3}, "Ni 3d": {"electrons_per_atom": 8.9, "centre_eV": -1.87, "lower_mark_eV": -3.7, "upper_mark_eV": -0.7}, "Cu 3d": {"electrons_per_atom": 9.7, "centre_eV": -3.03, "lower_mark_eV": -4.0, "upper_mark_eV": -1.5}, "As 4s": {"electrons_per_atom": 1.5, "centre_eV": -11.71, "lower_mark_eV": -12.2, "upper_mark_eV": -8.5}, "As 4p": {"electrons_per_atom": 3.8, "centre_eV": -4.04, "lower_mark_eV": -5.8, "upper_mark_eV": -1.2}}, "states_at_the_fermi_level_per_eV_per_atom": 0.48, "mean_states_per_eV_per_atom_in_ranges_from_the_fermi_level": {"−1.5 to 0 eV": 1.09, "−0.3 to 0 eV": 0.67, "0 to 0.3 eV": 0.41, "0 to 1.5 eV": 0.37}, "shares_at_the_fermi_level_percent": {"Ni 3d": 49, "La 5d": 19, "As 4p": 18, "La 4f": 3, "Cu 3d": 2, "As 4s": 1, "the rest": 8}, "states_at_the_fermi_level_per_eV_per_atom_of_its_element": {"La 5d": 0.46, "La 4f": 0.076, "Ni 3d": 0.59, "Cu 3d": 0.1, "As 4s": 0.016, "As 4p": 0.28}}, "ground_state": {"method": "r²SCAN", "program": "our DFT code", "energy_above_hull_meV_per_atom": 29, "magnetic_order": "none"}, "notes_on_the_results": {"notes": ["Part of La 5d lies far down, among the s bands, which pull its lower mark down to −8.7 eV, so that isn't given as a value.", "Within 1.5 eV of the Fermi level the density of states, per eV and atom and averaged over about 0.1 eV, is highest (2.36) at the lower end of that range. Within 1.5 eV of the Fermi level it is lowest (0.22) at +1.35 eV."]}, "run_times": {"this_property": ["Our DFT code, r²SCAN single point with density of states (10 atoms, 324 k-points, 1,792-point k-mesh for the density of states): 34 s on 16 vCPUs (AMD EPYC)."]}}